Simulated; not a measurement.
{"formula": "Fe2TiO4", "space_group": "C2/c", "property": "orbital make-up of the electronic states", "method": {"name": "r²SCAN+U (U = 2.5 eV on Fe and 1.4 eV on Ti), with Löwdin's projections of the states", "program": "our DFT code", "known_error": "In our tests on eleven compounds of Cr to Ni, VASP's U, which acts on other orbitals than our DFT code's, gave the d states 1 to 9 points more of the valence edge, in one made the lowest empty state another band's, and moved the d states' centre up by up to 0.4 eV and the anion's p down by up to 0.6 in the five where those were compared, while another choice of orbitals often changes a share by 10 to 60% of itself."}, "notes": ["Our DFT code projects the states on free atoms' orbitals, made orthogonal by Löwdin's method, and our own script averages over energy, so counts and shares are approximate.", "A shell's centre is the mean energy of the middle 80% of its filled states, over all its element's atoms, and its marks are the means around their 10% and 90% points. Its count includes its share of the bonds, so a formally empty shell has one too.", "What a shell has below the lowest energy that is counted, as in the 2s bands of N, O and F, is left out, so its count can be short.", "Energies are from the valence-band top, and states are counted down to −12 eV. A shell may have gaps between its marks, so its centre is a mean and needn't be a level. Weight in a distant band can pull a mark far out, and the centre too.", "The U lowers the filled states of the shell that it acts on and raises the empty ones, so these figures depend on its size.", "The shares of the highest filled and the lowest empty state are means over any states that are degenerate with them. Those within 0.3 eV can differ, since a flatter band nearby can outweigh that state.", "The rest of the states lies in shells that aren't named, such as most elements' outer s, or in no orbital, as between the atoms. Most metals' empty p shells aren't projected on, so their neighbours' counts and shares take in part of that weight.", "The remaining notes are on the crystal's structure and ground state.", "In our tests on oxides, the gap in r²SCAN with a U missed measured ones by 0.5 eV on average, and was about as often too wide as too narrow.", "r²SCAN+U can choose the wrong magnetic order, or give one to a crystal that really has none."], "caution": "The crystal's structure or ground state is in some doubt; see the notes after the results.", "structure": {"cell": {"a": 10.361, "b": 6.146, "c": 10.282, "beta": 106.91}, "sites": [["Fe", "4a", 0, 0, 0], ["Fe", "4c", 0.25, 0.25, 0], ["Fe", "8f", 0.1842, 0.2514, 0.3078], ["Ti", "4b", 0, 0.5, 0], ["Ti", "4e", 0, 0.7635, 0.25], ["O", "8f", 0.1083, 0.2592, 0.1032], ["O", "8f", 0.1094, 0.4828, 0.8736], ["O", "8f", 0.1114, 0.2752, 0.6215], ["O", "8f", 0.1178, 0.0326, 0.8598]], "relaxed_in": "r²SCAN+U (U = 2.5 eV on Fe and 1.4 eV on Ti)", "starting_structure": "a calculated one from the Materials Project"}, "values": {"filled_shells": {"Fe 3d": {"electrons_per_atom": 6.2, "centre_eV": -3.76, "lower_mark_eV": -6.4, "upper_mark_eV": -0.6}, "Ti 3d": {"electrons_per_atom": 1.9, "centre_eV": -5.17, "lower_mark_eV": -6.8, "upper_mark_eV": -2.3}, "O 2p": {"electrons_per_atom": 5.1, "centre_eV": -4.57, "lower_mark_eV": -6.6, "upper_mark_eV": -2.3}}, "shares_within_0.3_eV_of_the_valence_band_top_percent": {"Fe 3d": 82, "O 2p": 14, "Ti 3d": 3, "the rest": 1}, "shares_within_0.3_eV_of_the_conduction_band_bottom_percent": {"Ti 3d": 76, "O 2p": 11, "Fe 3d": 6, "the rest": 6}, "shares_of_the_highest_filled_state_percent": {"Fe 3d": 86, "O 2p": 12, "Ti 3d": 2, "the rest": 1}, "shares_of_the_lowest_empty_state_percent": {"Ti 3d": 73, "O 2p": 9, "Fe 3d": 4, "the rest": 13}}, "ground_state": {"method": "r²SCAN+U", "program": "our DFT code", "energy_above_hull_meV_per_atom": 9, "magnetic_order": "ferrimagnetic"}, "notes_on_the_results": {"notes": ["The remaining notes are on the crystal's structure and ground state.", "The lowest calculated mixture of competing phases rests on the fitted energy of Fe, with which that metal's compounds are usually off by 0.1 eV for each of its atoms, and seldom by over 0.3. Alloys and other metal-rich compounds of Fe are left out in r²SCAN+U, and one of them might lower the mixture.", "The electrons with a U may settle in several states, and this is the lowest that a search found in this cell."]}, "run_times": {"this_property": ["Our DFT code, r²SCAN+U single point with density of states (28 atoms, 75 k-points, 726-point k-mesh for the density of states, spin-polarised): 2.7 min on 16 vCPUs (AMD EPYC)."]}}